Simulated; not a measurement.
{"formula": "Ca11Al14O32", "space_group": "C2", "property": "Seebeck coefficient against doping and temperature", "of": {"carriers": "holes"}, "method": {"name": "Boltzmann equation at a constant relaxation time, on HSE06's bands with spin–orbit coupling, as our own script fitted them to its levels and r²SCAN's", "program": "The DFT code and BoltzTraP2 26.3.1", "known_error": "In our only tests with gaps over 1 eV in r²SCAN, on three oxides and TiCoSb, whose gaps reach 2.2 eV, it fell short of all 14 measured coefficients, typically by a third. Our checks add no k-points between the lines that a note describes, so a value can occasionally be off by several times what they show, above all where many bands cross near an edge, as in a supercell."}, "notes": ["Each mass is that of one parabolic band with as many holes and the same conductivity or Seebeck coefficient.", "The values without an axis are for grains of all orientations side by side. In so low a symmetry the axes are the conductivity's principal ones, which are found anew at each doping and temperature.", "While one sign of carrier conducts, the coefficient depends on how the relaxation time changes with energy, and not on its length. The second set of values has scattering in proportion to the density of states, which in doped crystals missed measurements by more, nearly always falling short, and sometimes had the wrong sign.", "Doping only moves the Fermi level in the static crystal's bands, which is crude at 10²¹ per cm³. Phonon drag and polarons are left out, and whether the crystal can be so doped or so heated isn't calculated.", "The remaining notes are on the crystal's structure and ground state.", "The gap in r²SCAN is typically 20 to 30% too narrow, by our tests."], "caution": "Some of these results are doubtful; see the notes after them.", "values": {"net_doping_per_cm3": [1e+18, 1e+19, 1e+20, 1e+21], "seebeck_coefficient_microvolt_per_K": {"300 K": [722, 524, 324, 107], "600 K": [738, 540, 340, 130], "900 K": [789, 590, 392, 201]}, "seebeck_coefficient_with_scattering_by_density_of_states_microvolt_per_K": {"300 K": [720, 521, 321, 105], "600 K": [768, 570, 371, 177], "900 K": [881, 683, 486, 309]}, "seebeck_coefficient_by_axis_microvolt_per_K": {"best conducting": {"300 K": [721, 522, 322, 106], "600 K": [737, 539, 339, 129], "900 K": [785, 587, 389, 197]}, "second": {"300 K": [724, 525, 325, 108], "600 K": [738, 540, 340, 130], "900 K": [785, 587, 389, 196]}, "third": {"300 K": [727, 529, 329, 112], "600 K": [742, 544, 344, 135], "900 K": [825, 627, 430, 245]}}, "conductivity_over_relaxation_time_1e18_per_ohm_m_s": {"300 K": [0.00015, 0.0015, 0.015, 0.12], "600 K": [7.6e-05, 0.00076, 0.0074, 0.06], "900 K": [5.7e-05, 0.00057, 0.0056, 0.049]}, "conductivity_over_relaxation_time_by_axis_1e18_per_ohm_m_s": {"best conducting": {"300 K": [0.00027, 0.0027, 0.026, 0.21], "600 K": [0.00014, 0.0013, 0.013, 0.11], "900 K": [0.0001, 0.001, 0.0099, 0.086]}, "second": {"300 K": [0.00014, 0.0014, 0.014, 0.11], "600 K": [7.3e-05, 0.00073, 0.0072, 0.058], "900 K": [5.5e-05, 0.00055, 0.0054, 0.047]}, "third": {"300 K": [3.7e-05, 0.00036, 0.0036, 0.029], "600 K": [1.9e-05, 0.00019, 0.0019, 0.015], "900 K": [1.5e-05, 0.00015, 0.0015, 0.014]}}, "fermi_level_below_the_valence_band_top_eV": {"300 K": [-0.2, -0.14, -0.08, -0.02], "600 K": [-0.42, -0.3, -0.18, -0.05], "900 K": [-0.64, -0.46, -0.28, -0.09]}, "conductivity_mass_in_electron_masses": {"300 K": [190, 190, 190, 240], "600 K": [370, 370, 380, 470], "900 K": [490, 500, 500, 580]}, "seebeck_mass_in_electron_masses": {"300 K": [5.9, 5.9, 5.7, 3.9], "600 K": [3.3, 3.3, 3.2, 2.5], "900 K": [3.3, 3.3, 3.3, 3.2]}, "highest_power_factor_over_relaxation_time_1e10_W_per_m_K2_s": {"300 K": 0.21, "600 K": 0.13, "900 K": 0.2}, "doping_at_that_power_factor_per_cm3": {"300 K": 4e+20, "600 K": 4e+20, "900 K": 1e+21}, "seebeck_coefficient_at_that_power_factor_microvolt_per_K": {"300 K": 210, "600 K": 206, "900 K": 201}, "gap_of_these_bands_eV": 4.89}, "structure": {"cell": {"a": 16.972, "b": 11.986, "c": 11.945, "beta": 134.74}, "sites": [["Ca", "2a", 0, 0, 0], ["Ca", "2a", 0, 0.4742, 0], ["Ca", "2b", 0, 0.7275, 0.5], ["Ca", "4c", 0.1124, 0.8637, 0.8609], ["Ca", "4c", 0.1338, 0.3558, 0.3882], ["Ca", "4c", 0.2477, 0.1111, 0.6321], ["Ca", "4c", 0.2499, 0.6098, 0.8871], ["Al", "2a", 0, 0.7359, 0], ["Al", "2b", 0, 0.9886, 0.5], ["Al", "4c", 0.017, 0.5936, 0.2498], ["Al", "4c", 0.0176, 0.1269, 0.2868], ["Al", "4c", 0.1255, 0.3592, 0.8735], ["Al", "4c", 0.2263, 0.8772, 0.2124], ["Al", "4c", 0.2325, 0.8434, 0.7496], ["Al", "4c", 0.2492, 0.6098, 0.6251], ["O", "4c", 0.0325, 0.2602, 0.7382], ["O", "4c", 0.0434, 0.4652, 0.8492], ["O", "4c", 0.0556, 0.6449, 0.1548], ["O", "4c", 0.0622, 0.0582, 0.4525], ["O", "4c", 0.0644, 0.6787, 0.748], ["O", "4c", 0.0683, 0.0458, 0.8844], ["O", "4c", 0.0948, 0.8274, 0.034], ["O", "4c", 0.1008, 0.8968, 0.6555], ["O", "4c", 0.1475, 0.5534, 0.436], ["O", "4c", 0.1497, 0.1633, 0.3613], ["O", "4c", 0.1805, 0.4235, 0.2456], ["O", "4c", 0.1918, 0.0145, 0.2232], ["O", "4c", 0.1926, 0.7106, 0.6571], ["O", "4c", 0.2148, 0.4128, 0.8607], ["O", "4c", 0.2174, 0.3052, 0.0659], ["O", "4c", 0.2189, 0.2957, 0.6302]], "relaxed_in": "r²SCAN", "starting_structure": "a calculated one from the Materials Project"}, "ground_state": {"method": "r²SCAN", "program": "dft", "energy_above_hull_meV_per_atom": 14, "magnetic_order": "none"}, "notes_on_the_results": {"notes": ["The holes are so heavy that they may hop rather than move in bands, which the calculation assumes.", "The bands are r²SCAN's, corrected by a fit to HSE06's own levels at 33 k-points. Near the edges the fit misses a point that is left out of it by about 1 meV, on average.", "The bands have a gap of 4.89 eV, against a gap of 3.83 eV in r²SCAN with spin–orbit coupling.", "Within 0.3 eV of their top, the valence bands have maxima at Γ (one valley), at the zone-boundary point k = (1, 0, −0.5) (one valley, 0.01 eV lower) and at Γ (one valley, 0.26 eV lower). Here k is in the reciprocal axes of the conventional cell. Valleys with a barrier of under 15 meV between them count as one. Where two bands cross, the interpolation can make the crossing look like a valley.", "The sums count the calculated bands' states within 1.2 eV of the band edges, with BoltzTraP2's limit on the Fermi function's argument (fd._FD_XMAX) set to 60. For the second set, our script finds the mean squared velocity at each energy in bins of 0.005 meV, on up to eight randomly shifted k-meshes.", "BoltzTraP2 interpolated the bands from 946 k-points that symmetry leaves distinct, and misses further points near the edges by about 1 meV. The crystal's lattice planes lie up to 8.5 Å apart, so each k-point near a band edge was put on a line of 16 across the zone, at right angles to those planes. As a check, the sums were repeated with lines of half as many, with other random shifts. That changes the given tables of Seebeck coefficients and conductivities by 2% or less, with a coefficient's size taken as at least 86 μV/K and at most 500.", "The highest power factor is sought among the dopings of 10¹⁷ to 10²¹ per cm³ that give the coefficient the carriers' own sign, and leave the Fermi level within 0.5 eV of the gap. At 900 K it is still rising at one of those limits."]}, "run_times": {"this_property": ["r²SCAN+SOC single point with band energies, 5 runs (57 atoms, 16 k-points): from 44 s (bands at 3 k-points) to 3.8 min (bands at 34 k-points) on 16 vCPUs, summing to 12 min.", "Gaussian-process model of a hybrid's correction to the bands, 3 runs: 1 s each on 4 vCPUs (Intel Xeon), summing to 3 s.", "HSE06+SOC single point with band energies, 5 runs (57 atoms, 4 k-points, bands at 6 k-points, light settings): 10 to 20 min each on 32 vCPUs (Intel Xeon), summing to 72 min.", "r²SCAN+SOC single point with band energies, 19 runs (57 atoms, 16 k-points): from 4.1 min to 16 min (both of those: bands at 47 k-points) on 16 vCPUs (Intel Xeon), summing to 2.1 h.", "BoltzTraP2, band interpolation and Boltzmann transport, 2 runs (57 atoms, 60 bands): 39 s (466 irreducible k-points) and 40 s (946 irreducible k-points) on 4 vCPUs (AMD EPYC).", "BoltzTraP2, band interpolation and search for valleys (57 atoms, 60 bands, 66 irreducible k-points): 4 s on 4 vCPUs (AMD EPYC).", "Together these used 75 vCPU-hours."]}}